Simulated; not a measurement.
{"formula": "BaSi4O9", "space_group": "P-6c2", "property": "point defect", "of": {"defect": "N on O's site", "site": ["O", "6k", 0.4024, 0.2567, 0.25]}, "method": {"name": "r²SCAN supercell at one k-point, searched from several starting structures in PBEsol, relaxed in VASP, given its energies by single points in our DFT code, corrected for its size, and set against HSE06's band edges, with VASP's changes of energy in a larger supercell of 224 atoms", "program": "VASP 6.6.1 for the supercells' structures, with our DFT code for their energies, our DFT code for the band edges and the permittivity, and pydefect 0.10.1 for the correction", "known_error": "Twenty-four acceptors' levels were 0.26 eV from measured ones on average, and mostly too deep; formation energies were 0.5 eV off for Schottky and Frenkel pairs, nearly all in halides, and a like calculation of neutral oxygen vacancies was 0.8 eV off; those tests had no larger supercell, with which 21 acceptors' error fell from 0.22 to 0.16 eV. All those tests but the oxygen vacancies' had VASP's energies for the supercells, and not our DFT code's. The cells weren't relaxed again in our DFT code, which would usually change the energies only slightly. A capture's relaxation and emission peak are more sensitive to that."}, "notes": ["The remaining notes are on the crystal's structure and ground state.", "The gap in r²SCAN is typically 20 to 30% too narrow, by our tests."], "structure": {"cell": {"a": 6.511, "c": 9.376}, "sites": [["Ba", "2a", 0, 0, 0], ["Si", "2c", "1/3", "2/3", 0], ["Si", "6k", 0.4544, 0.0328, 0.25], ["O", "6k", 0.4024, 0.2567, 0.25], ["O", "12l", 0.1102, 0.4395, 0.107]], "relaxed_in": "r²SCAN", "starting_structure": "a calculated one from the Materials Project"}, "values": {"host_band_gap_eV": 6.19, "stable_charges": [1, 0, -1], "transition_levels": [{"charges": "+1/0", "above_valence_band_eV": 0.4, "below_conduction_band_eV": 5.79}, {"charges": "0/-1", "above_valence_band_eV": 2.1, "below_conduction_band_eV": 4.08}], "formation_energy_with_fermi_level_at_valence_band_top_eV": {"+1": 2.17, "0": 2.56, "-1": 4.67}, "formation_energy_with_fermi_level_in_mid_gap_eV": 1.57, "growth_for_these_energies": {"favours_the_defect": "most", "chemical_potentials_from_elements_at_0_K_eV": {"N": -1.03, "O": -3.6}, "in_equilibrium_with": ["the phases into which the crystal would decompose, in its place", "N₂ gas at 1000 K and 1 bar", "solid SiO₂ from the Materials Project", "solid Ba₃Si₆O₁₂N₂ from the Materials Project"]}, "unpaired_electrons": {"+1": 0, "0": 1, "-1": 0}, "capture_of_a_carrier": {"charge_before": 0, "captures": "electron", "zero_phonon_line_eV": 4.08, "relaxation_energy_eV": null, "mean_phonon_energy_meV": null, "huang_rhys_factor": null, "classical_barrier_to_nonradiative_capture_eV": null, "emission_peak_if_radiative_eV": null, "emission_width_at_300_K_eV": null}}, "ground_state": {"method": "r²SCAN", "program": "our DFT code", "energy_above_hull_meV_per_atom": 9, "magnetic_order": "none"}, "notes_on_the_results": {"notes": ["Charges from +1 to −1 were calculated, in a supercell of 84 atoms whose images lie 11.3 Å apart. There, at one mean-value k-point, away from Γ, VASP relaxed 43 defect structures with PBEsol, and then, with r²SCAN, the best at each charge that the defect held. A relaxation stops, often at its first step in the second functional, once it is predicted to gain under 4 meV more in the first or 8 meV in the second, and that gain is counted. One that runs out of steps may have up to 50 meV left. The size correction (after Kumagai and Oba) uses a static permittivity of 7.6 to 8.3 by axis. Each of two sites of O had its own search through the charges. The numbers here are for the site O1, on which the defect costs least in r²SCAN, to within 0.05 eV, at a charge of 0.", "Aligned by the mean electrostatic potential, HSE06's valence-band top lies 0.87 eV below r²SCAN's, and its conduction-band bottom 0.32 eV above r²SCAN's, whose gap is 5.00 eV with the supercell's settings. Unless it is said below, a deep level stays put while those edges move, so its depth changes by that edge's shift.", "The formation energies and levels are from single points in our DFT code with r²SCAN, at the same k-point, on the structures that VASP relaxed: the perfect cell's and the defect's at charges of +1, 0 and −1. The elements' energies are our DFT code's too, as the chemical potentials are. The structures, the spins, the orbitals that decide which states count, the changes in the larger supercell and the relaxation that follows a capture are VASP's. So are r²SCAN's own gap and band edges above, and the energy by which the perfect crystal traps a carrier, which therefore compares only roughly with the energies here. Any other structure's energy is VASP's, plus the two codes' difference at the nearest of those charges.", "With r²SCAN, VASP also relaxed the states that are stable or nearly so in a larger supercell, of 224 atoms whose images lie 14.7 Å apart, and corrected them likewise. That changed their energies by +0.08 eV at +1, 0.00 eV at 0 and +0.02 eV at −1. The results include those changes, while the structures, the relaxation that follows a capture and any other state's energy are the first cell's. Counting from the valence-band top, the first cell alone gave (+1/0) at 0.48 eV; (0/−1) at 2.08 eV.", "At a charge of −1, it has 2 Si at 1.66 Å, where O had 2 Si at 1.65 Å. At a charge of 0, with one unpaired electron and 71% of the atoms' spin on one N, it has 2 Si at 1.72 Å, where O had 2 Si at 1.65 Å. At a charge of +1, it has 1 O at 1.64 Å and 2 Si at 1.72 to 1.75 Å, where O had 2 Si at 1.65 Å, and one O atom has moved 1.2 Å towards the defect's site.", "These energies put the crystal 9 meV per atom above its competing phases of other formulas, which is within the functional's error, so it is taken as level with them, which narrows the chemical potentials' range or fixes them.", "At a charge of 0 the defect can capture an electron from the conduction-band bottom, which frees 4.08 eV. The energy that the atoms then give to phonons is too sensitive to the small forces that were left on the initial structure, so it isn't given, and nor is what follows from it. Any error in HSE06's gap passes into these energies.", "The levels on the other site are only for information, and are from r²SCAN's energies in the first supercell, counted from HSE06's valence-band top. On O2 it costs 1.07 eV more in mid-gap, and has (+2/+1) at 0.71 eV; (+1/0) at 1.05 eV; (0/−1) at 3.09 eV.", "N₂ and O₂ are taken as no richer than at 1000 K and 1 bar, and all else is at 0 K. With the Fermi level less than 1.52 eV below the conduction-band bottom its energy is below zero, so it would form until it had pushed the Fermi level back.", "The level (+1/0) lies inside r²SCAN's own valence band, and would leave the gap if it moved with that edge to HSE06's. By this method, the last hole at a charge of +1 is bound hardly more deeply, if at all, than one that traps itself in the perfect crystal, which gains 0.69 eV with its self-interaction avoided. So it may belong or pass to the host, and that charge may not be stable. Only the nearest neighbours are listed, so longer bonds may be left out. An element's sites are numbered in the order in which the structure lists them. HSE06 often makes so wide a gap too narrow, by a few tenths of an eV or, in the widest, by over 2 eV, so levels may lie further from one edge or both than is given, and one just inside the true gap may be missed. The edges' error also passes into the formation energies of charged states, and of those with a shallow or localised carrier."]}, "run_times": {"this_property": ["Our DFT code, r²SCAN single point, 5 runs: from 16 s (28 atoms, 48 k-points) to 57 s (84 atoms, 1 k-point, spin-polarised) on 4 vCPUs (Intel Xeon), summing to 2.7 min.", "Our DFT code, HSE06 single point with band energies (28 atoms, 18 k-points, bands at 2 k-points): 70 s on 16 vCPUs (AMD EPYC).", "Our DFT code, r²SCAN single point with band energies (28 atoms, 75 k-points, bands at 4 k-points): 17 s on 4 vCPUs (AMD EPYC).", "Our DFT code, r²SCAN DFPT Γ-point phonons, permittivity and Born charges with their ground state (28 atoms, 48 k-points, further k-points of its own for the field's response): 5 s on one H100 GPU.", "pydefect, finite-size charge corrections, 46 runs: 2 to 3 s each on 4 vCPUs, summing to 94 s.", "Its runs, timed or not, include those on the perfect crystal, and any on an element, but not those behind its hull of competing phases."]}}